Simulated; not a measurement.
{"material": "amorphous Ca₀.₇Si₀.₃O₁.₃ on 4H-SiC", "family": "amorphous insulators on GaN and silicon carbide", "design": {"channel": "4H-SiC", "host": "Ca", "guest": "Si", "share": 0.3, "nitrogen": 0}, "what": "one periodic stack of amorphous Ca₀.₇Si₀.₃O₁.₃ and 4H-SiC(0001), with two interfaces", "formula": "Ca32C120H24O72Si134", "method": "Quenched from the melt with the learned potential PET-MAD, and partly relaxed in r²SCAN with the channel's inner planes held. The barriers use this stack's line-up, HSE06 edges for the channel, and dielectric-dependent PBE0 edges for the vibrating glass. The channel is two mirrored halves, whose backs are capped with hydrogen and face each other across a gap.", "check_against_measurements": {"summary": "Barriers for holes were compared with 18 photoemission values from three groups, mostly of simple oxides on GaN. A change of insulator within one group's values was 0.63 eV off, against 1.03 eV for predicting no change, but among the metal oxides alone it was hardly better than predicting no change. Barriers for electrons failed the same check (1.6 eV off, no better than no change), and oxynitrides, the interface's own dipole and the other properties are unchecked.", "properties": {"barrier for holes": {"bar": "missed, with an error in a change of 0.63 eV, where 0.5 was allowed and predicting no change gives 1.03", "least_change_taken_as_resolved": "0.65 eV"}}, "failed": {"barrier for electrons": "an error in a change of 1.63 eV, against a bar of 0.50 and 1.60 for predicting no change"}}, "known_limit": "Against 12 measured cases on GaN and SiC, ten of this method's conduction edges were within about 0.8 eV, as often high as low. MgO's was about 3 eV too low, and that of an oxide of Al and Ti 1.5 eV too high. So a change in the barrier for electrons between insulators was no better than predicting none.", "caveats": ["By our own rule, a cell is partly crystallised if its cations' strongest Bragg peak is over half a perfect crystal's. Glassy ones have 0.15 to 0.4 of it, and some lie between.", "The hybrid's gaps of these glasses can miss those of real films by about 2 eV either way. Silica's is 9.9 eV against a measured 8.9 (Afanas'ev and Stesmans, 2000), and MgO's barriers on GaN are 2.3 eV for holes and 0.1 for electrons, against a measured 1.2 and 2.8 (Supardan and colleagues, 2019)."], "quench_ps": 13.8, "partly_crystallised": false, "strongest_bragg_peak_of_the_cations": 0.173, "barriers_ev": {"electrons": -0.748, "holes": 3.943}, "r2scan_gap_at_one_k_point_ev": 1.402, "largest_force_left_ev_angstrom": 0.076, "structure_from_learned_potential": {"lattice_angstrom": [[9.228, 5.328, 0.0], [-9.228, 5.328, 0.0], [0.0, 0.0, 47.436]], "sites_fractional": [["Si", 0.9949, 0.4974, 0.5801], ["Si", 0.167, 0.8332, 0.5797], ["Si", 0.9977, 0.9975, 0.5799], ["Si", 0.1669, 0.3328, 0.5787], ["Si", 0.3321, 0.6675, 0.5792], ["Si", 0.3316, 0.1644, 0.5752], ["Si", 0.4985, 0.5003, 0.5729], ["Si", 0.663, 0.8322, 0.5782], ["Si", 0.5023, 0.0034, 0.5787], ["Si", 0.6637, 0.3332, 0.576], ["Si", 0.8263, 0.6631, 0.579], ["Si", 0.8349, 0.1679, 0.5793], ["C", 0.1638, 0.665, 0.5661], ["C", 0.3322, 0.9983, 0.5645], ["C", 0.1636, 0.1642, 0.5649], ["C", 0.3305, 0.5008, 0.5641], ["C", 0.4976, 0.8336, 0.5649], ["C", 0.498, 0.3312, 0.5622], ["C", 0.6654, 0.6681, 0.5634], ["C", 0.8328, 0.9996, 0.5656], ["C", 0.6688, 0.169, 0.5647], ["C", 0.8309, 0.4992, 0.5649], ["C", 0.9981, 0.8315, 0.566], ["C", 0.0004, 0.334, 0.5654], ["Si", 0.166, 0.6663, 0.5257], ["Si", 0.3328, 0.9989, 0.5248], ["Si", 0.1652, 0.1657, 0.5249], ["Si", 0.332, 0.5005, 0.5245], ["Si", 0.4993, 0.8332, 0.5252], ["Si", 0.4999, 0.3325, 0.5233], ["Si", 0.6673, 0.6678, 0.5242], ["Si", 0.8335, 0.0001, 0.5254], ["Si", 0.6674, 0.167, 0.5249], ["Si", 0.8335, 0.5, 0.525], ["Si", 0.9997, 0.8331, 0.5257], ["Si", 1.0, 0.3336, 0.5254], ["C", 0.1667, 0.5, 0.5115], ["C", 0.3333, 0.8333, 0.5115], ["C", 0.1667, 1.0, 0.5115], ["C", 0.3333, 0.3333, 0.5115], ["C", 0.5, 0.6667, 0.5115], ["C", 0.5, 0.1667, 0.5115], ["C", 0.6667, 0.5, 0.5115], ["C", 0.8333, 0.8333, 0.5115], ["C", 0.6667, 1.0, 0.5115], ["C", 0.8333, 0.3333, 0.5115], ["C", 0.0, 0.6667, 0.5115], ["C", 0.0, 0.1667, 0.5115], ["Si", 0.1667, 0.5, 0.4716], ["Si", 0.3333, 0.8333, 0.4716], ["Si", 0.1667, 1.0, 0.4716], ["Si", 0.3333, 0.3333, 0.4716], ["Si", 0.5, 0.6667, 0.4716], ["Si", 0.5, 0.1667, 0.4716], ["Si", 0.6667, 0.5, 0.4716], ["Si", 0.8333, 0.8333, 0.4716], ["Si", 0.6667, 1.0, 0.4716], ["Si", 0.8333, 0.3333, 0.4716], ["Si", 0.0, 0.6667, 0.4716], ["Si", 0.0, 0.1667, 0.4716], ["C", 0.1667, 0.6667, 0.4583], ["C", 0.3333, 0.0, 0.4583], ["C", 0.1667, 0.1667, 0.4583], ["C", 0.3333, 0.5, 0.4583], ["C", 0.5, 0.8333, 0.4583], ["C", 0.5, 0.3333, 0.4583], ["C", 0.6667, 0.6667, 0.4583], ["C", 0.8333, 0.0, 0.4583], ["C", 0.6667, 0.1667, 0.4583], ["C", 0.8333, 0.5, 0.4583], ["C", 0.0, 0.8333, 0.4583], ["C", 0.0, 0.3333, 0.4583], ["Si", 0.1667, 0.6667, 0.4185], ["Si", 0.3333, 0.0, 0.4185], ["Si", 0.1667, 0.1667, 0.4185], ["Si", 0.3333, 0.5, 0.4185], ["Si", 0.5, 0.8333, 0.4185], ["Si", 0.5, 0.3333, 0.4185], ["Si", 0.6667, 0.6667, 0.4185], ["Si", 0.8333, 0.0, 0.4185], ["Si", 0.6667, 0.1667, 0.4185], ["Si", 0.8333, 0.5, 0.4185], ["Si", 0.0, 0.8333, 0.4185], ["Si", 0.0, 0.3333, 0.4185], ["C", 1.0, 0.5, 0.4053], ["C", 0.1667, 0.8333, 0.4053], ["C", 0.0, 0.0, 0.4053], ["C", 0.1667, 0.3333, 0.4053], ["C", 0.3333, 0.6667, 0.4053], ["C", 0.3333, 0.1667, 0.4053], ["C", 0.5, 0.5, 0.4053], ["C", 0.6667, 0.8333, 0.4053], ["C", 0.5, 1.0, 0.4053], ["C", 0.6667, 0.3333, 0.4053], ["C", 0.8333, 0.6667, 0.4053], ["C", 0.8333, 0.1667, 0.4053], ["Si", 1.0, 0.5, 0.3654], ["Si", 0.1667, 0.8333, 0.3654], ["Si", 0.0, 0.0, 0.3654], ["Si", 0.1667, 0.3333, 0.3654], ["Si", 0.3333, 0.6667, 0.3654], ["Si", 0.3333, 0.1667, 0.3654], ["Si", 0.5, 0.5, 0.3654], ["Si", 0.6667, 0.8333, 0.3654], ["Si", 0.5, 1.0, 0.3654], ["Si", 0.6667, 0.3333, 0.3654], ["Si", 0.8333, 0.6667, 0.3654], ["Si", 0.8333, 0.1667, 0.3654], ["C", 0.1667, 0.6667, 0.3521], ["C", 0.3333, 0.0, 0.3521], ["C", 0.1667, 0.1667, 0.3521], ["C", 0.3333, 0.5, 0.3521], ["C", 0.5, 0.8333, 0.3521], ["C", 0.5, 0.3333, 0.3521], ["C", 0.6667, 0.6667, 0.3521], ["C", 0.8333, 0.0, 0.3521], ["C", 0.6667, 0.1667, 0.3521], ["C", 0.8333, 0.5, 0.3521], ["C", 0.0, 0.8333, 0.3521], ["C", 0.0, 0.3333, 0.3521], ["H", 0.1667, 0.6667, 0.3295], ["H", 0.3333, 0.0, 0.3295], ["H", 0.1667, 0.1667, 0.3295], ["H", 0.3333, 0.5, 0.3295], ["H", 0.5, 0.8333, 0.3295], ["H", 0.5, 0.3333, 0.3295], ["H", 0.6667, 0.6667, 0.3295], ["H", 0.8333, 0.0, 0.3295], ["H", 0.6667, 0.1667, 0.3295], ["H", 0.8333, 0.5, 0.3295], ["H", 0.0, 0.8333, 0.3295], ["H", 0.0, 0.3333, 0.3295], ["Si", 0.9993, 0.5003, 0.0027], ["Si", 0.16, 0.8304, 0.9986], ["Si", 0.0026, 0.0027, 1.0], ["Si", 0.1675, 0.3358, 0.9981], ["Si", 0.3309, 0.6678, 0.9988], ["Si", 0.3337, 0.1658, 0.9984], ["Si", 0.5, 0.5055, 0.9971], ["Si", 0.6761, 0.8394, 0.9989], ["Si", 0.5006, 0.9993, 0.9984], ["Si", 0.666, 0.3337, 0.0008], ["Si", 0.8298, 0.6664, 0.0043], ["Si", 0.8325, 0.1691, 0.9992], ["C", 0.1656, 0.6681, 0.0133], ["C", 0.3313, 0.9975, 0.012], ["C", 0.1694, 0.1702, 0.0125], ["C", 0.3329, 0.5014, 0.0121], ["C", 0.5021, 0.8339, 0.012], ["C", 0.5, 0.3363, 0.0117], ["C", 0.6637, 0.6676, 0.0137], ["C", 0.8373, 0.0058, 0.0134], ["C", 0.6651, 0.1672, 0.0129], ["C", 0.8315, 0.4982, 0.0152], ["C", 0.9987, 0.8344, 0.014], ["C", 0.001, 0.334, 0.013], ["Si", 0.1671, 0.6675, 0.0531], ["Si", 0.3329, 0.9993, 0.0522], ["Si", 0.1674, 0.1677, 0.0525], ["Si", 0.3334, 0.5001, 0.0522], ["Si", 0.5004, 0.8334, 0.0522], ["Si", 0.4997, 0.334, 0.0523], ["Si", 0.665, 0.6667, 0.0532], ["Si", 0.8339, 0.0011, 0.0528], ["Si", 0.666, 0.1663, 0.0528], ["Si", 0.8327, 0.499, 0.0542], ["Si", 0.0005, 0.8343, 0.0534], ["Si", 0.0006, 0.333, 0.053], ["C", 0.1667, 0.5, 0.0662], ["C", 0.3333, 0.8333, 0.0662], ["C", 0.1667, 1.0, 0.0662], ["C", 0.3333, 0.3333, 0.0662], ["C", 0.5, 0.6667, 0.0662], ["C", 0.5, 0.1667, 0.0662], ["C", 0.6667, 0.5, 0.0662], ["C", 0.8333, 0.8333, 0.0662], ["C", 0.6667, 1.0, 0.0662], ["C", 0.8333, 0.3333, 0.0662], ["C", 0.0, 0.6667, 0.0662], ["C", 0.0, 0.1667, 0.0662], ["Si", 0.1667, 0.5, 0.1062], ["Si", 0.3333, 0.8333, 0.1062], ["Si", 0.1667, 1.0, 0.1062], ["Si", 0.3333, 0.3333, 0.1062], ["Si", 0.5, 0.6667, 0.1062], ["Si", 0.5, 0.1667, 0.1062], ["Si", 0.6667, 0.5, 0.1062], ["Si", 0.8333, 0.8333, 0.1062], ["Si", 0.6667, 1.0, 0.1062], ["Si", 0.8333, 0.3333, 0.1062], ["Si", 0.0, 0.6667, 0.1062], ["Si", 0.0, 0.1667, 0.1062], ["C", 0.1667, 0.6667, 0.1195], ["C", 0.3333, 0.0, 0.1195], ["C", 0.1667, 0.1667, 0.1195], ["C", 0.3333, 0.5, 0.1195], ["C", 0.5, 0.8333, 0.1195], ["C", 0.5, 0.3333, 0.1195], ["C", 0.6667, 0.6667, 0.1195], ["C", 0.8333, 0.0, 0.1195], ["C", 0.6667, 0.1667, 0.1195], ["C", 0.8333, 0.5, 0.1195], ["C", 0.0, 0.8333, 0.1195], ["C", 0.0, 0.3333, 0.1195], ["Si", 0.1667, 0.6667, 0.1592], ["Si", 0.3333, 0.0, 0.1592], ["Si", 0.1667, 0.1667, 0.1592], ["Si", 0.3333, 0.5, 0.1592], ["Si", 0.5, 0.8333, 0.1592], ["Si", 0.5, 0.3333, 0.1592], ["Si", 0.6667, 0.6667, 0.1592], ["Si", 0.8333, 0.0, 0.1592], ["Si", 0.6667, 0.1667, 0.1592], ["Si", 0.8333, 0.5, 0.1592], ["Si", 0.0, 0.8333, 0.1592], ["Si", 0.0, 0.3333, 0.1592], ["C", 1.0, 0.5, 0.1724], ["C", 0.1667, 0.8333, 0.1724], ["C", 0.0, 0.0, 0.1724], ["C", 0.1667, 0.3333, 0.1724], ["C", 0.3333, 0.6667, 0.1724], ["C", 0.3333, 0.1667, 0.1724], ["C", 0.5, 0.5, 0.1724], ["C", 0.6667, 0.8333, 0.1724], ["C", 0.5, 1.0, 0.1724], ["C", 0.6667, 0.3333, 0.1724], ["C", 0.8333, 0.6667, 0.1724], ["C", 0.8333, 0.1667, 0.1724], ["Si", 1.0, 0.5, 0.2123], ["Si", 0.1667, 0.8333, 0.2123], ["Si", 0.0, 0.0, 0.2123], ["Si", 0.1667, 0.3333, 0.2123], ["Si", 0.3333, 0.6667, 0.2123], ["Si", 0.3333, 0.1667, 0.2123], ["Si", 0.5, 0.5, 0.2123], ["Si", 0.6667, 0.8333, 0.2123], ["Si", 0.5, 1.0, 0.2123], ["Si", 0.6667, 0.3333, 0.2123], ["Si", 0.8333, 0.6667, 0.2123], ["Si", 0.8333, 0.1667, 0.2123], ["C", 0.1667, 0.6667, 0.2256], ["C", 0.3333, 0.0, 0.2256], ["C", 0.1667, 0.1667, 0.2256], ["C", 0.3333, 0.5, 0.2256], ["C", 0.5, 0.8333, 0.2256], ["C", 0.5, 0.3333, 0.2256], ["C", 0.6667, 0.6667, 0.2256], ["C", 0.8333, 0.0, 0.2256], ["C", 0.6667, 0.1667, 0.2256], ["C", 0.8333, 0.5, 0.2256], ["C", 0.0, 0.8333, 0.2256], ["C", 0.0, 0.3333, 0.2256], ["H", 0.1667, 0.6667, 0.2482], ["H", 0.3333, 0.0, 0.2482], ["H", 0.1667, 0.1667, 0.2482], ["H", 0.3333, 0.5, 0.2482], ["H", 0.5, 0.8333, 0.2482], ["H", 0.5, 0.3333, 0.2482], ["H", 0.6667, 0.6667, 0.2482], ["H", 0.8333, 0.0, 0.2482], ["H", 0.6667, 0.1667, 0.2482], ["H", 0.8333, 0.5, 0.2482], ["H", 0.0, 0.8333, 0.2482], ["H", 0.0, 0.3333, 0.2482], ["O", 0.1329, 0.2941, 0.674], ["O", 0.5182, 0.9123, 0.9035], ["Ca", 0.5285, 0.6416, 0.757], ["O", 0.3328, 0.6292, 0.9029], ["Ca", 0.7055, 0.5463, 0.8952], ["O", 0.4541, 0.3574, 0.6536], ["O", 0.7757, 0.7985, 0.8977], ["Ca", 0.9202, 0.0395, 0.7493], ["O", 0.6362, 0.3354, 0.6119], ["O", 0.7934, 0.0804, 0.782], ["Si", 0.4795, 0.2551, 0.8817], ["O", 0.5857, 0.0663, 0.7213], ["O", 0.838, 0.157, 0.9027], ["O", 0.9446, 0.3812, 0.6811], ["Ca", 0.7146, 0.9605, 0.8714], ["O", 0.8734, 0.457, 0.7594], ["O", 0.2986, 0.3528, 0.8218], ["Si", 0.3362, 0.5848, 0.708], ["O", 0.1616, 0.3371, 0.963], ["Ca", 0.5901, 0.866, 0.7019], ["Ca", 0.2403, 0.9823, 0.8624], ["O", 0.8974, 0.9222, 0.8474], ["O", 0.4495, 0.2019, 0.8485], ["Si", 0.8382, 0.5105, 0.9558], ["Ca", 0.1287, 0.54, 0.7612], ["O", 0.4626, 0.3977, 0.8888], ["Ca", 0.424, 0.2502, 0.8042], ["O", 0.8681, 0.5622, 0.9241], ["O", 0.6326, 0.0352, 0.6685], ["Ca", 0.3655, 0.8706, 0.6416], ["O", 0.4981, 0.7504, 0.8589], ["O", 0.978, 0.5007, 0.9675], ["O", 0.1295, 0.8392, 0.8183], ["O", 0.9915, 0.444, 0.8872], ["Ca", 0.8952, 0.6829, 0.7471], ["O", 0.693, 0.3567, 0.9646], ["O", 0.1395, 0.8202, 0.9643], ["Ca", 0.184, 0.1744, 0.6431], ["O", 0.2858, 0.802, 0.8671], ["O", 0.6609, 0.7282, 0.676], ["Ca", 0.5071, 0.6388, 0.6389], ["O", 0.389, 0.722, 0.7305], ["O", 0.7021, 0.8457, 0.9655], ["O", 0.6817, 0.5139, 0.7814], ["Ca", 0.5158, 0.7379, 0.9398], ["O", 0.628, 0.2721, 0.6864], ["Ca", 0.3126, 0.4639, 0.8686], ["O", 0.3519, 0.1884, 0.6104], ["O", 0.948, 0.2096, 0.7205], ["Ca", 0.5778, 0.4559, 0.6912], ["O", 0.9389, 0.905, 0.6775], ["Si", 0.9773, 0.2862, 0.8857], ["Si", 0.8062, 0.7786, 0.6949], ["Ca", 0.6691, 0.16, 0.9322], ["O", 0.011, 0.0014, 0.9659], ["O", 0.6581, 0.2437, 0.7914], ["O", 0.1772, 0.3331, 0.6129], ["Ca", 0.149, 0.481, 0.6412], ["O", 0.2732, 0.0509, 0.7785], ["O", 0.4974, 0.5136, 0.9625], ["Ca", 0.8628, 0.7213, 0.8181], ["O", 0.5077, 0.0047, 0.964], ["O", 0.6511, 0.0535, 0.8297], ["O", 0.51, 0.0175, 0.6121], ["Ca", 0.9493, 0.8172, 0.9383], ["O", 0.4995, 0.9479, 0.7833], ["O", 0.0917, 0.3466, 0.7895], ["O", 0.3502, 0.5833, 0.7868], ["O", 0.8301, 0.1785, 0.9651], ["Ca", 0.8032, 0.9889, 0.641], ["O", 0.0575, 0.9158, 0.893], ["Ca", 0.058, 0.6073, 0.8535], ["Si", 0.2363, 0.4499, 0.8078], ["Si", 0.9076, 0.8363, 0.8756], ["O", 0.9767, 0.8836, 0.7792], ["O", 0.3329, 0.664, 0.6142], ["O", 0.4367, 0.5157, 0.7175], ["Si", 0.4908, 0.3392, 0.6219], ["O", 0.3738, 0.995, 0.6846], ["Ca", 0.3709, 0.9341, 0.7439], ["O", 0.7693, 0.8279, 0.7266], ["Ca", 0.3406, 0.3262, 0.9359], ["O", 0.8557, 0.485, 0.817], ["Ca", 0.9695, 0.1333, 0.8171], ["O", 0.3391, 0.1646, 0.9641], ["O", 0.8232, 0.6424, 0.9698], ["Ca", 0.7835, 0.3004, 0.6425], ["O", 0.3668, 0.1237, 0.9012], ["Si", 0.5455, 0.0955, 0.6886], ["O", 0.2101, 0.5414, 0.8326], ["O", 0.3548, 0.6438, 0.676], ["Ca", 0.7433, 0.2804, 0.8483], ["Ca", 0.9758, 0.1426, 0.9391], ["O", 0.4979, 0.4814, 0.6074], ["O", 0.6478, 0.3054, 0.8886], ["Ca", 0.3916, 0.7844, 0.821], ["Ca", 0.9809, 0.7912, 0.6385], ["O", 0.1652, 0.4721, 0.7166], ["Si", 0.7705, 0.4248, 0.7873], ["O", 0.8817, 0.68, 0.8629], ["O", 0.1761, 0.8398, 0.6142], ["Si", 0.0455, 0.328, 0.6969], ["O", 0.9377, 0.233, 0.853], ["O", 0.1365, 0.7716, 0.7632], ["O", 0.98, 0.4859, 0.6145], ["O", 0.6557, 0.8231, 0.6124], ["O", 0.8169, 0.6345, 0.7028], ["Ca", 0.3223, 0.9763, 0.9391], ["Ca", 0.142, 0.5173, 0.9338], ["Si", 0.4063, 0.7767, 0.8839], ["O", 0.8369, 0.1699, 0.6136], ["O", 0.3166, 0.665, 0.9646], ["O", 0.8088, 0.6527, 0.6126], ["Si", 0.1365, 0.8927, 0.7856], ["Ca", 0.7872, 0.2917, 0.7219], ["O", 0.0004, 0.9974, 0.6151], ["Si", 0.6511, 0.0747, 0.7957], ["O", 0.125, 0.3018, 0.9001]]}, "structure_after_r2scan": {"lattice_angstrom": [[9.228, 5.328, 0.0], [-9.228, 5.328, 0.0], [0.0, 0.0, 47.436]], "sites_fractional": [["Si", 0.9956, 0.4973, 0.5799], ["Si", 0.1679, 0.8329, 0.5793], ["Si", 0.9985, 0.9977, 0.5795], ["Si", 0.1673, 0.3325, 0.5784], ["Si", 0.333, 0.6669, 0.5789], ["Si", 0.3324, 0.1642, 0.575], ["Si", 0.499, 0.4994, 0.573], ["Si", 0.6631, 0.8316, 0.578], ["Si", 0.5032, 0.0032, 0.5785], ["Si", 0.6648, 0.3329, 0.5756], ["Si", 0.8268, 0.6626, 0.5789], ["Si", 0.8352, 0.1681, 0.5788], ["C", 0.1646, 0.6647, 0.5661], ["C", 0.3331, 0.9984, 0.5646], ["C", 0.1645, 0.1642, 0.5649], ["C", 0.3315, 0.5003, 0.5642], ["C", 0.4982, 0.8334, 0.5649], ["C", 0.4987, 0.331, 0.5622], ["C", 0.6656, 0.6674, 0.5636], ["C", 0.8329, 0.9993, 0.5657], ["C", 0.6691, 0.1686, 0.5646], ["C", 0.8317, 0.4992, 0.5649], ["C", 0.9986, 0.8313, 0.5661], ["C", 0.0009, 0.3339, 0.5653], ["Si", 0.1661, 0.6661, 0.5256], ["Si", 0.3329, 0.9989, 0.5247], ["Si", 0.1653, 0.1656, 0.5248], ["Si", 0.3322, 0.5005, 0.5244], ["Si", 0.4993, 0.8331, 0.5251], ["Si", 0.5, 0.3325, 0.5232], ["Si", 0.6672, 0.6676, 0.5242], ["Si", 0.8334, 0.9999, 0.5253], ["Si", 0.6675, 0.167, 0.5247], ["Si", 0.8336, 0.4999, 0.5249], ["Si", 0.9997, 0.8329, 0.5255], ["Si", 0.0001, 0.3336, 0.5253], ["C", 0.1667, 0.5, 0.5115], ["C", 0.3333, 0.8333, 0.5115], ["C", 0.1667, 1.0, 0.5115], ["C", 0.3333, 0.3333, 0.5115], ["C", 0.5, 0.6667, 0.5115], ["C", 0.5, 0.1667, 0.5115], ["C", 0.6667, 0.5, 0.5115], ["C", 0.8333, 0.8333, 0.5115], ["C", 0.6667, 1.0, 0.5115], ["C", 0.8333, 0.3333, 0.5115], ["C", 0.0, 0.6667, 0.5115], ["C", 0.0, 0.1667, 0.5115], ["Si", 0.1667, 0.5, 0.4716], ["Si", 0.3333, 0.8333, 0.4716], ["Si", 0.1667, 1.0, 0.4716], ["Si", 0.3333, 0.3333, 0.4716], ["Si", 0.5, 0.6667, 0.4716], ["Si", 0.5, 0.1667, 0.4716], ["Si", 0.6667, 0.5, 0.4716], ["Si", 0.8333, 0.8333, 0.4716], ["Si", 0.6667, 1.0, 0.4716], ["Si", 0.8333, 0.3333, 0.4716], ["Si", 0.0, 0.6667, 0.4716], ["Si", 0.0, 0.1667, 0.4716], ["C", 0.1667, 0.6667, 0.4583], ["C", 0.3333, 0.0, 0.4583], ["C", 0.1667, 0.1667, 0.4583], ["C", 0.3333, 0.5, 0.4583], ["C", 0.5, 0.8333, 0.4583], ["C", 0.5, 0.3333, 0.4583], ["C", 0.6667, 0.6667, 0.4583], ["C", 0.8333, 0.0, 0.4583], ["C", 0.6667, 0.1667, 0.4583], ["C", 0.8333, 0.5, 0.4583], ["C", 0.0, 0.8333, 0.4583], ["C", 0.0, 0.3333, 0.4583], ["Si", 0.1667, 0.6667, 0.4185], ["Si", 0.3333, 0.0, 0.4185], ["Si", 0.1667, 0.1667, 0.4185], ["Si", 0.3333, 0.5, 0.4185], ["Si", 0.5, 0.8333, 0.4185], ["Si", 0.5, 0.3333, 0.4185], ["Si", 0.6667, 0.6667, 0.4185], ["Si", 0.8333, 0.0, 0.4185], ["Si", 0.6667, 0.1667, 0.4185], ["Si", 0.8333, 0.5, 0.4185], ["Si", 0.0, 0.8333, 0.4185], ["Si", 0.0, 0.3333, 0.4185], ["C", 1.0, 0.5, 0.4053], ["C", 0.1667, 0.8333, 0.4053], ["C", 0.0, 0.0, 0.4053], ["C", 0.1667, 0.3333, 0.4053], ["C", 0.3333, 0.6667, 0.4053], ["C", 0.3333, 0.1667, 0.4053], ["C", 0.5, 0.5, 0.4053], ["C", 0.6667, 0.8333, 0.4053], ["C", 0.5, 1.0, 0.4053], ["C", 0.6667, 0.3333, 0.4053], ["C", 0.8333, 0.6667, 0.4053], ["C", 0.8333, 0.1667, 0.4053], ["Si", 1.0, 0.5, 0.3654], ["Si", 0.1667, 0.8333, 0.3654], ["Si", 0.0, 0.0, 0.3654], ["Si", 0.1667, 0.3333, 0.3654], ["Si", 0.3333, 0.6667, 0.3654], ["Si", 0.3333, 0.1667, 0.3654], ["Si", 0.5, 0.5, 0.3654], ["Si", 0.6667, 0.8333, 0.3654], ["Si", 0.5, 1.0, 0.3654], ["Si", 0.6667, 0.3333, 0.3654], ["Si", 0.8333, 0.6667, 0.3654], ["Si", 0.8333, 0.1667, 0.3654], ["C", 0.1667, 0.6667, 0.3521], ["C", 0.3333, 0.0, 0.3521], ["C", 0.1667, 0.1667, 0.3521], ["C", 0.3333, 0.5, 0.3521], ["C", 0.5, 0.8333, 0.3521], ["C", 0.5, 0.3333, 0.3521], ["C", 0.6667, 0.6667, 0.3521], ["C", 0.8333, 0.0, 0.3521], ["C", 0.6667, 0.1667, 0.3521], ["C", 0.8333, 0.5, 0.3521], ["C", 0.0, 0.8333, 0.3521], ["C", 0.0, 0.3333, 0.3521], ["H", 0.1667, 0.6667, 0.3295], ["H", 0.3333, 0.0, 0.3295], ["H", 0.1667, 0.1667, 0.3295], ["H", 0.3333, 0.5, 0.3295], ["H", 0.5, 0.8333, 0.3295], ["H", 0.5, 0.3333, 0.3295], ["H", 0.6667, 0.6667, 0.3295], ["H", 0.8333, 0.0, 0.3295], ["H", 0.6667, 0.1667, 0.3295], ["H", 0.8333, 0.5, 0.3295], ["H", 0.0, 0.8333, 0.3295], ["H", 0.0, 0.3333, 0.3295], ["Si", 0.0009, 0.4994, 0.0037], ["Si", 0.1613, 0.8288, 0.9988], ["Si", 0.0028, 0.0007, 0.9999], ["Si", 0.1678, 0.3348, 0.9996], ["Si", 0.3338, 0.6681, 0.9993], ["Si", 0.334, 0.1651, 0.9987], ["Si", 0.5007, 0.504, 0.9973], ["Si", 0.6756, 0.8389, 0.9988], ["Si", 0.5021, 0.9995, 0.9988], ["Si", 0.6669, 0.3327, 0.0009], ["Si", 0.8306, 0.6649, 0.0034], ["Si", 0.833, 0.1688, 0.9998], ["C", 0.1675, 0.6675, 0.0135], ["C", 0.3321, 0.997, 0.0119], ["C", 0.1694, 0.1681, 0.0127], ["C", 0.3346, 0.5013, 0.0124], ["C", 0.5033, 0.8342, 0.0121], ["C", 0.5008, 0.3354, 0.0115], ["C", 0.6654, 0.6671, 0.0131], ["C", 0.8376, 0.0045, 0.0132], ["C", 0.6659, 0.1669, 0.013], ["C", 0.8323, 0.4981, 0.015], ["C", 0.9987, 0.8324, 0.0136], ["C", 0.001, 0.333, 0.0137], ["Si", 0.1675, 0.6674, 0.0532], ["Si", 0.3329, 0.9991, 0.0523], ["Si", 0.1672, 0.1671, 0.0526], ["Si", 0.3339, 0.5002, 0.0525], ["Si", 0.5007, 0.8334, 0.0523], ["Si", 0.4998, 0.3338, 0.0524], ["Si", 0.6654, 0.6666, 0.0529], ["Si", 0.834, 0.0009, 0.0528], ["Si", 0.6661, 0.1663, 0.053], ["Si", 0.8326, 0.4991, 0.0542], ["Si", 0.0001, 0.8337, 0.0533], ["Si", 0.0004, 0.3326, 0.0534], ["C", 0.1667, 0.5, 0.0662], ["C", 0.3333, 0.8333, 0.0662], ["C", 0.1667, 1.0, 0.0662], ["C", 0.3333, 0.3333, 0.0662], ["C", 0.5, 0.6667, 0.0662], ["C", 0.5, 0.1667, 0.0662], ["C", 0.6667, 0.5, 0.0662], ["C", 0.8333, 0.8333, 0.0662], ["C", 0.6667, 1.0, 0.0662], ["C", 0.8333, 0.3333, 0.0662], ["C", 0.0, 0.6667, 0.0662], ["C", 0.0, 0.1667, 0.0662], ["Si", 0.1667, 0.5, 0.1062], ["Si", 0.3333, 0.8333, 0.1062], ["Si", 0.1667, 1.0, 0.1062], ["Si", 0.3333, 0.3333, 0.1062], ["Si", 0.5, 0.6667, 0.1062], ["Si", 0.5, 0.1667, 0.1062], ["Si", 0.6667, 0.5, 0.1062], ["Si", 0.8333, 0.8333, 0.1062], ["Si", 0.6667, 1.0, 0.1062], ["Si", 0.8333, 0.3333, 0.1062], ["Si", 0.0, 0.6667, 0.1062], ["Si", 0.0, 0.1667, 0.1062], ["C", 0.1667, 0.6667, 0.1195], ["C", 0.3333, 0.0, 0.1195], ["C", 0.1667, 0.1667, 0.1195], ["C", 0.3333, 0.5, 0.1195], ["C", 0.5, 0.8333, 0.1195], ["C", 0.5, 0.3333, 0.1195], ["C", 0.6667, 0.6667, 0.1195], ["C", 0.8333, 0.0, 0.1195], ["C", 0.6667, 0.1667, 0.1195], ["C", 0.8333, 0.5, 0.1195], ["C", 0.0, 0.8333, 0.1195], ["C", 0.0, 0.3333, 0.1195], ["Si", 0.1667, 0.6667, 0.1592], ["Si", 0.3333, 0.0, 0.1592], ["Si", 0.1667, 0.1667, 0.1592], ["Si", 0.3333, 0.5, 0.1592], ["Si", 0.5, 0.8333, 0.1592], ["Si", 0.5, 0.3333, 0.1592], ["Si", 0.6667, 0.6667, 0.1592], ["Si", 0.8333, 0.0, 0.1592], ["Si", 0.6667, 0.1667, 0.1592], ["Si", 0.8333, 0.5, 0.1592], ["Si", 0.0, 0.8333, 0.1592], ["Si", 0.0, 0.3333, 0.1592], ["C", 1.0, 0.5, 0.1724], ["C", 0.1667, 0.8333, 0.1724], ["C", 0.0, 0.0, 0.1724], ["C", 0.1667, 0.3333, 0.1724], ["C", 0.3333, 0.6667, 0.1724], ["C", 0.3333, 0.1667, 0.1724], ["C", 0.5, 0.5, 0.1724], ["C", 0.6667, 0.8333, 0.1724], ["C", 0.5, 1.0, 0.1724], ["C", 0.6667, 0.3333, 0.1724], ["C", 0.8333, 0.6667, 0.1724], ["C", 0.8333, 0.1667, 0.1724], ["Si", 1.0, 0.5, 0.2123], ["Si", 0.1667, 0.8333, 0.2123], ["Si", 0.0, 0.0, 0.2123], ["Si", 0.1667, 0.3333, 0.2123], ["Si", 0.3333, 0.6667, 0.2123], ["Si", 0.3333, 0.1667, 0.2123], ["Si", 0.5, 0.5, 0.2123], ["Si", 0.6667, 0.8333, 0.2123], ["Si", 0.5, 1.0, 0.2123], ["Si", 0.6667, 0.3333, 0.2123], ["Si", 0.8333, 0.6667, 0.2123], ["Si", 0.8333, 0.1667, 0.2123], ["C", 0.1667, 0.6667, 0.2256], ["C", 0.3333, 0.0, 0.2256], ["C", 0.1667, 0.1667, 0.2256], ["C", 0.3333, 0.5, 0.2256], ["C", 0.5, 0.8333, 0.2256], ["C", 0.5, 0.3333, 0.2256], ["C", 0.6667, 0.6667, 0.2256], ["C", 0.8333, 0.0, 0.2256], ["C", 0.6667, 0.1667, 0.2256], ["C", 0.8333, 0.5, 0.2256], ["C", 0.0, 0.8333, 0.2256], ["C", 0.0, 0.3333, 0.2256], ["H", 0.1667, 0.6667, 0.2482], ["H", 0.3333, 0.0, 0.2482], ["H", 0.1667, 0.1667, 0.2482], ["H", 0.3333, 0.5, 0.2482], ["H", 0.5, 0.8333, 0.2482], ["H", 0.5, 0.3333, 0.2482], ["H", 0.6667, 0.6667, 0.2482], ["H", 0.8333, 0.0, 0.2482], ["H", 0.6667, 0.1667, 0.2482], ["H", 0.8333, 0.5, 0.2482], ["H", 0.0, 0.8333, 0.2482], ["H", 0.0, 0.3333, 0.2482], ["O", 0.1539, 0.3054, 0.6742], ["O", 0.5164, 0.9052, 0.9027], ["Ca", 0.5395, 0.641, 0.7568], ["O", 0.3289, 0.6226, 0.9012], ["Ca", 0.6913, 0.5251, 0.9007], ["O", 0.4607, 0.354, 0.6537], ["O", 0.7615, 0.7721, 0.8981], ["Ca", 0.934, 0.0356, 0.7482], ["O", 0.639, 0.3343, 0.6118], ["O", 0.8004, 0.0792, 0.7784], ["Si", 0.4658, 0.2368, 0.8838], ["O", 0.5837, 0.0589, 0.7216], ["O", 0.8467, 0.136, 0.8992], ["O", 0.9518, 0.3764, 0.6809], ["Ca", 0.7105, 0.938, 0.8718], ["O", 0.883, 0.4453, 0.7587], ["O", 0.3472, 0.3796, 0.8211], ["Si", 0.3462, 0.5862, 0.7084], ["O", 0.1619, 0.336, 0.9647], ["Ca", 0.5943, 0.8629, 0.7003], ["Ca", 0.2252, 0.9698, 0.8616], ["O", 0.8735, 0.8843, 0.8466], ["O", 0.456, 0.1926, 0.85], ["Si", 0.8436, 0.5038, 0.9557], ["Ca", 0.1308, 0.5198, 0.7618], ["O", 0.4518, 0.3812, 0.8901], ["Ca", 0.4305, 0.2394, 0.8051], ["O", 0.8788, 0.5445, 0.9234], ["O", 0.6475, 0.0431, 0.6694], ["Ca", 0.3654, 0.8694, 0.6404], ["O", 0.4961, 0.7544, 0.8568], ["O", 0.9828, 0.4979, 0.9684], ["O", 0.1174, 0.8139, 0.8192], ["O", 0.9572, 0.3889, 0.8737], ["Ca", 0.9067, 0.6718, 0.7459], ["O", 0.6954, 0.3535, 0.9645], ["O", 0.1421, 0.8163, 0.9644], ["Ca", 0.187, 0.1753, 0.6422], ["O", 0.2799, 0.7946, 0.8664], ["O", 0.6693, 0.7265, 0.6755], ["Ca", 0.5122, 0.6392, 0.6383], ["O", 0.4041, 0.7234, 0.7312], ["O", 0.6983, 0.847, 0.9651], ["O", 0.7003, 0.515, 0.7799], ["Ca", 0.519, 0.728, 0.9389], ["O", 0.6326, 0.2707, 0.6881], ["Ca", 0.2973, 0.4395, 0.8684], ["O", 0.3533, 0.1874, 0.6104], ["O", 0.9658, 0.2109, 0.7203], ["Ca", 0.5839, 0.4548, 0.6909], ["O", 0.9487, 0.9067, 0.6788], ["Si", 0.9938, 0.2654, 0.8842], ["Si", 0.8131, 0.7772, 0.6948], ["Ca", 0.6723, 0.147, 0.9322], ["O", 0.0111, 0.9973, 0.9656], ["O", 0.6623, 0.2397, 0.7902], ["O", 0.1768, 0.3322, 0.6127], ["Ca", 0.1513, 0.4817, 0.6401], ["O", 0.2759, 0.0329, 0.7819], ["O", 0.4981, 0.5113, 0.9624], ["Ca", 0.8511, 0.6989, 0.817], ["O", 0.5107, 0.0066, 0.9643], ["O", 0.7255, 0.0958, 0.8296], ["O", 0.5133, 0.017, 0.612], ["Ca", 0.9584, 0.8151, 0.938], ["O", 0.5143, 0.9511, 0.7897], ["O", 0.1129, 0.3281, 0.7899], ["O", 0.3534, 0.5842, 0.7858], ["O", 0.8313, 0.1796, 0.9655], ["Ca", 0.8062, 0.9914, 0.6396], ["O", 0.039, 0.8735, 0.8905], ["Ca", 0.0542, 0.5981, 0.8519], ["Si", 0.2546, 0.4466, 0.8074], ["Si", 0.885, 0.7977, 0.8746], ["O", 0.9798, 0.8669, 0.7782], ["O", 0.3352, 0.6629, 0.6141], ["O", 0.443, 0.5132, 0.718], ["Si", 0.4936, 0.3372, 0.6217], ["O", 0.3804, 0.9932, 0.6827], ["Ca", 0.387, 0.9244, 0.7482], ["O", 0.7724, 0.8236, 0.7265], ["Ca", 0.3334, 0.3239, 0.9374], ["O", 0.8629, 0.4746, 0.8162], ["Ca", 0.9605, 0.1246, 0.8181], ["O", 0.3379, 0.163, 0.9643], ["O", 0.8264, 0.638, 0.9683], ["Ca", 0.7873, 0.3016, 0.6419], ["O", 0.3385, 0.1034, 0.9006], ["Si", 0.5493, 0.0937, 0.6886], ["O", 0.2099, 0.5287, 0.8314], ["O", 0.3687, 0.6505, 0.6768], ["Ca", 0.7396, 0.2907, 0.8527], ["Ca", 0.9766, 0.1445, 0.941], ["O", 0.4977, 0.4786, 0.6077], ["O", 0.629, 0.2809, 0.8941], ["Ca", 0.3731, 0.7673, 0.8203], ["Ca", 0.9835, 0.7955, 0.6376], ["O", 0.1738, 0.4777, 0.7164], ["Si", 0.7805, 0.4182, 0.7863], ["O", 0.847, 0.6364, 0.8625], ["O", 0.177, 0.8394, 0.614], ["Si", 0.0588, 0.3308, 0.6965], ["O", 0.0569, 0.2162, 0.858], ["O", 0.1463, 0.7577, 0.7648], ["O", 0.9816, 0.4862, 0.6145], ["O", 0.6566, 0.8232, 0.6123], ["O", 0.8246, 0.6332, 0.7024], ["Ca", 0.3249, 0.9754, 0.9403], ["Ca", 0.1514, 0.518, 0.9367], ["Si", 0.4026, 0.7714, 0.8828], ["O", 0.8378, 0.1714, 0.6133], ["O", 0.3259, 0.6682, 0.9649], ["O", 0.8102, 0.6532, 0.6127], ["Si", 0.1354, 0.8743, 0.7867], ["Ca", 0.7943, 0.2787, 0.7212], ["O", 0.0017, 0.9983, 0.6149], ["Si", 0.6741, 0.0837, 0.7965], ["O", 0.1246, 0.3257, 0.9077]]}, "definitions": "The barrier for holes is the channel's valence edge less the insulator's, and that for electrons is the insulator's conduction edge less the channel's. By our own rule, the glass's valence edge passes over one filled level for every 20 anions, which in oxides usually puts it 0.2 to 0.7 eV under the highest, and with nitrogen can put it further. Its conduction edge passes over up to as many empty levels that are spread over fewer than ten atoms.", "run_times": ["r²SCAN and HSE06 on the channel's crystal (8 atoms): 8 s on 16 vCPUs (Intel Xeon).", "melt, quench and vibrations of the glass with PET-MAD, 6 runs (115 atoms): 1,193 to 2,113 s each on 4 vCPUs (Intel Xeon).", "r²SCAN relaxation of the glass in the DFT code, 6 runs (115 atoms): 186 to 749 s each on 16 vCPUs (AMD EPYC).", "levels of the glass in the DFT code, once with HSE06 and twice with dielectric-dependent PBE0, 6 runs (115 atoms): 310 to 515 s each on 16 vCPUs (AMD EPYC).", "melt and quench of the insulator on the channel with PET-MAD, 10 runs (286 atoms): 1,380 to 2,929 s each on 16 vCPUs (AMD EPYC).", "r²SCAN relaxation of the stack in the DFT code, 10 runs (382 atoms): 188 to 644 s each on 16 vCPUs (AMD EPYC, Intel Xeon)."]}